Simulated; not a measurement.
{"formula": "C19H18ClNO", "space_group": "P-1", "property": "band gap", "method": {"name": "HSE06, without phonons or spin–orbit coupling, but for the values that name the coupling", "program": "dft", "known_error": ""}, "notes": ["Coordinates of k are in the reciprocal axes of the conventional cell."], "values": {"band_gap_eV": 3.69, "gap_type": "direct", "valence_top_at": "zone-boundary point k = (0.5, 0, 0)", "conduction_bottom_at": "zone-boundary point k = (0.5, 0, 0)", "least_direct_gap_eV": 3.69, "band_gap_with_spin_orbit_eV": 3.69}, "structure": {"cell": {"a": 6.228, "b": 8.4, "c": 15.068, "alpha": 102.25, "beta": 92.35, "gamma": 106.51}, "sites": [["C", "2i", 0.0159, 0.2901, 0.3453], ["C", "2i", 0.0151, 0.6969, 0.563], ["C", "2i", 0.0403, 0.8028, 0.1138], ["C", "2i", 0.1122, 0.1068, 0.1605], ["C", "2i", 0.0997, 0.9144, 0.8835], ["C", "2i", 0.158, 0.307, 0.4995], ["C", "2i", 0.1818, 0.9615, 0.1573], ["C", "2i", 0.205, 0.6865, 0.3047], ["C", "2i", 0.2141, 0.4309, 0.1853], ["C", "2i", 0.2243, 0.2858, 0.3158], ["C", "2i", 0.2352, 0.0757, 0.9261], ["C", "2i", 0.2654, 0.2797, 0.216], ["C", "2i", 0.3072, 0.8451, 0.3632], ["C", "2i", 0.33, 0.6022, 0.2478], ["C", "2i", 0.3363, 0.1597, 0.6914], ["C", "2i", 0.3639, 0.3002, 0.47], ["C", "2i", 0.3973, 0.2909, 0.3787], ["C", "2i", 0.4394, 0.3186, 0.7499], ["C", "2i", 0.4625, 0.0783, 0.6344], ["H", "2i", 0.0332, 0.4127, 0.1806], ["H", "2i", 0.025, 0.6264, 0.3021], ["H", "2i", 0.0811, 0.6847, 0.1085], ["H", "2i", 0.1217, 0.7146, 0.7029], ["H", "2i", 0.1343, 0.3183, 0.5711], ["H", "2i", 0.1734, 0.6865, 0.5392], ["H", "2i", 0.1627, 0.8079, 0.8865], ["H", "2i", 0.1568, 0.0987, 0.69], ["H", "2i", 0.2083, 0.9098, 0.4069], ["H", "2i", 0.2636, 0.4285, 0.1161], ["H", "2i", 0.269, 0.3338, 0.954], ["H", "2i", 0.3448, 0.9724, 0.1903], ["H", "2i", 0.3417, 0.3828, 0.7943], ["H", "2i", 0.4025, 0.1041, 0.9604], ["H", "2i", 0.3817, 0.9558, 0.5883], ["H", "2i", 0.4415, 0.7101, 0.6447], ["H", "2i", 0.4996, 0.306, 0.5192], ["H", "2i", 0.4647, 0.6842, 0.8498], ["O", "2i", 0.4927, 0.2858, 0.2081], ["N", "2i", 0.1635, 0.2117, 0.9259], ["Cl", "2i", 0.3165, 0.6111, 0.9618]], "relaxed_in": "r²SCAN+rVV10", "starting_structure": "a measured one from the Crystallography Open Database"}, "ground_state": {"method": "r²SCAN+rVV10", "program": "dft", "energy_above_hull_meV_per_atom": 174, "band_gap_eV": 2.95, "magnetic_order": "none"}, "notes_on_the_results": {"notes": ["Spin–orbit coupling doesn't change the gap in r²SCAN on this structure, and so is taken not to change HSE06's."]}, "run_times": {"this_property": ["HSE06 single point with band energies (80 atoms, 12 k-points, bands at 6 k-points): 56 s on 32 vCPUs (Intel Xeon).", "r²SCAN single point, 2 runs (80 atoms): 7 s (18 k-points) and 20 s (72 k-points) on 16 vCPUs (AMD EPYC).", "r²SCAN single point with band energies, 2 runs (80 atoms, 18 k-points): 10 s (bands at 7 k-points) and 26 s (bands at 70 k-points) on 16 vCPUs (AMD EPYC).", "r²SCAN+SOC single point with band energies (80 atoms, 18 k-points, with a search for the band edges over many further k-points): 25 s on 16 vCPUs (AMD EPYC).", "Together these used 53 vCPU-minutes.", "Of these, the runs added for a study of the band edges with spin–orbit coupling (methods run: r²SCAN, r²SCAN+SOC) used 23 vCPU-minutes.", "A calculation may also rest on runs that weren't added for it."]}}